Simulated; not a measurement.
{"subject": "A step of wet etching: the Si–C bond of Si(OH)₃–CH₂CH₂SiH₃, attacked in water by HF, with 3 further water molecules", "context": "The cluster is a free molecule that stands for one site of SiC or SiCO, with no lattice to hold it. The etchant is met in dilute HF. Clusters and etchants are crossed systematically, so this needn't be a workable etch, and one step's rate isn't a film's etch rate.", "cluster_smiles": "O[Si:1](O)(O)[CH2:2]C[SiH3]", "etchant_smiles": "[FH:3]", "numbered_atoms": "1 is the centre, 2 leaves it, and 3 or an atom like it attacks. Protons on N, O, S and halogens are free to move, so the names are of the starting forms.", "total_charge": 0, "method": {"search": "A learned potential (OrbMol-v2), with a correction for the solvent that we fitted to DFT, searched at random for the complexes, intermediates and saddles, with protons passing directly or by way of the other molecules. It kept only paths on which the named etchant breaks the named bond, though a water may bind the centre too, and which leave the cluster's other bonds whole. So an attack by another of the molecules, on another bond or on a capping group may be faster. Most of that search ran on a quicker network that we taught to copy the potential, which then refined the lowest. All structures are closed shells, so no path by way of radicals, or of the solid's own electrons and holes, was searched.", "structures_and_vibrations": "B3LYP-D4 in PySCF, in a C-PCM continuum of water with SMD's radii (but at least 2 Å for metals), then converged the lowest candidates, followed each saddle downhill to both its ends by relaxations in short steps, and gave the vibrations, by differences of its forces. Its basis is def2-SVP on H to F, and def2-TZVP on heavier atoms without the main groups' f functions, with diffuse functions on N, chalcogens and halogens. Every structure, vibration and energy here is from DFT or beyond. ", "energies": "Final energies are single points by PySCF, in the def2-TZVPD basis with density fitting, in SMD's continuum of water at 25 °C, with SMD18's radii for Br and I and at least 2 Å for each metal. Elements past Kr have def2's scalar-relativistic core potentials, and there is no other relativity, no spin–orbit coupling and no counterpoise correction. The second continuum is C-PCM, with 1.2 times the van der Waals radii (1.32 Å for H, and at least 2.4 Å for metals) and no surface tensions. The values in a vacuum are on the same structures. There most ions with two or more negative charges don't bind their last electrons, which only the basis holds in. CCSD(T) is a composite estimate of its basis limit in a vacuum, with ωB97M-V's solvation energy added: Hartree–Fock in quadruple zeta, MP2's correlation extrapolated from triple and quadruple zeta (both by PySCF), and Psi4's DLPNO-CCSD(T) less its local MP2 in triple zeta, with its normal cut-offs, but for a tight one on pairs and looser ones on triples. The bases are jun-cc-pV(n+d)Z for H, B to F and Al to Cl, cc-pwCVnZ for the d block, and aug-cc-pwCVnZ less its highest diffuse shell for the heavier p block, with core potentials from Cu on. The d block's outer cores and the heavier p block's d shells are correlated, and other cores are frozen. On 14 small reactions of ours, the local approximation was 0.014 eV (0.6% of their mean size) from canonical CCSD(T) on average, and at most 0.04 eV (3%), and bound every complex a little too weakly.", "charges_and_bond_orders": "Charges, Wiberg's bond orders (both in intrinsic atomic orbitals) and frontier levels are ωB97M-V's in SMD. Atoms are numbered by their lines in that point's own structure, and angles are in degrees.", "free_energies": "A free energy adds to each method's energy the zero-point and thermal terms of a rigid rotor and harmonic oscillator, with Grimme's free-rotor entropy for soft modes, at 1 mol/L. Each state is the lowest arrangement that was found for it, with no symmetry number or entropy of conformers, so values are for one bond. Changes of conformer and of hydrogen bonds, the moves of protons away from an intermediate's centre or within the reactants' and products' complexes, and a metal's uptake of water are all taken to be fast.", "barriers_and_rates": "The barrier is the largest rise in free energy along the path, from the separate reactants, their complex, or any intermediate that is reached before that rise's top. B3LYP-D4, with estimated thermal terms, judges which minima off the path are so reached. But where such a minimum seemed deep enough to raise the barrier, and its way in lay within about 30 kJ/mol of that top, ωB97M-V at 25 °C settles it for all methods. Every method's barrier is along the path that is lowest by ωB97M-V, which needn't be its own lowest. Rates are Eyring's, with no tunnelling or recrossing. The continuum is that of pure water at 25 °C at every temperature, which is a rough stand-in for a hot or concentrated bath, and its own entropy is counted in the energy. Bringing molecules together costs a gas's entropy here, so a barrier from the separate reactants probably grows too fast with temperature, by roughly 15 kJ/mol in 100 K, and these rates give no reliable activation energy."}, "known_errors": "These calculations missed their check against measurements, in every method. On 31 measured rates of molecules in water, ωB97M-V's barriers are 13 kJ/mol (17%) off on average, which is over a hundredfold in rate. It orders 49 of 53 clearly different pairs of molecules' rates rightly, but its differences are about as far off as the measured ones are large. Against 19 etch rates of Si, Ge and their compounds, each taken as one site's barrier, it's 27 kJ/mol (30%) off, and orders only 16 of 21 clear pairs rightly, so it doesn't predict selectivities. Its 22 activation energies are 30 kJ/mol (51%) too low on average. No molecule tested an oxidation, fluoride's attack on Si, or any bond of Si or Ge but Si–O, and nothing tested HfO₂, ZrO₂, a low-k film or any III–V compound but AlN. In our own tests, three new searches in place of the one, with an earlier and less thorough way of following them up, moved 102 barriers by 4 kJ/mol (6%) on average, 13 of them by over 10, and by at most 26. Converging and vibrating the structures again in a triple-zeta basis on every atom moved 21 smaller cases' barriers by 1.2 kJ/mol (1.4%) on average, and by at most 4. The forces leave out the grid's response. Adding it, on a finer grid, moved 34 structures' free energies by 0.3 kJ/mol on average (0.4% of a typical barrier), and by at most 3.", "separate_reactants": {"about": "The zero of every level is the cluster alone at 1 mol/L, and the etchant together with its waters at 1 mol/L, each in the continuum.", "cluster": {"centre": "Si2", "centre's_charge": 1.86, "centre's_neighbours": [{"atoms": "Si2–C5", "group": "CH₂(C), which leaves", "length_ang": 1.851, "bond_order": 0.76, "charge": -0.75}, {"atoms": "Si2–O1", "group": "OH", "length_ang": 1.649, "bond_order": 0.75, "charge": -0.91, "hydrogen_bonds_accepted": 0, "angle_from_the_leaving_atom": 113}, {"atoms": "Si2–O3", "group": "OH", "length_ang": 1.65, "bond_order": 0.74, "charge": -0.92, "hydrogen_bonds_accepted": 0, "angle_from_the_leaving_atom": 114}, {"atoms": "Si2–O4", "group": "OH", "length_ang": 1.65, "bond_order": 0.75, "charge": -0.92, "hydrogen_bonds_accepted": 0, "angle_from_the_leaving_atom": 106}], "highest_filled_eV": -9.964, "lowest_empty_eV": 0.711}, "etchant_with_its_waters": {"molecules": "HF + 3 H₂O", "highest_filled_eV": -11.694}}, "mechanism": "associative: the centre takes a new group, and the bond breaks afterwards", "lowest_path_found": [{"point": "the reactants' complex", "molecules": "Si₂C₂H₁₀O₃ + HF + 3 H₂O", "free_energy_at_25_C_kJ_per_mol": {"ωB97M-V": 23.0, "PBE0-D3(BJ)": 14.8, "r²SCAN-D4": 13.1, "LC-ωPBE-D3(BJ)": 20.9, "ωB97M-V in C-PCM": 21.0}, "energy_without_thermal_terms_by_ωB97M-V_kJ_per_mol": -31.1, "centre": "Si2", "centre's_charge": 1.85, "centre's_neighbours": [{"atoms": "Si2–C5", "group": "CH₂(C), which leaves", "length_ang": 1.851, "bond_order": 0.78, "charge": -0.74}, {"atoms": "Si2–O1", "group": "OH", "length_ang": 1.664, "bond_order": 0.71, "charge": -0.88, "hydrogen_bonds_accepted": 1, "angle_from_the_leaving_atom": 112}, {"atoms": "Si2–O3", "group": "OH", "length_ang": 1.626, "bond_order": 0.81, "charge": -0.93, "hydrogen_bonds_accepted": 0, "angle_from_the_leaving_atom": 110}, {"atoms": "Si2–O4", "group": "OH", "length_ang": 1.659, "bond_order": 0.71, "charge": -0.88, "hydrogen_bonds_accepted": 1, "angle_from_the_leaving_atom": 112}]}, {"point": "saddle 1", "what": "Between the two ends of its descents, Si2–F8 forms and H22 moves from F8 to O9.", "unstable_mode_per_cm": "136i", "that_mode_mostly_changes": ["Si2–F8", "F8–H22"], "free_energy_at_25_C_kJ_per_mol": {"ωB97M-V": 71.8, "PBE0-D3(BJ)": 74.3, "r²SCAN-D4": 67.9, "LC-ωPBE-D3(BJ)": 74.6, "ωB97M-V in C-PCM": 82.4}, "energy_without_thermal_terms_by_ωB97M-V_kJ_per_mol": 7.5, "centre": "Si2", "centre's_charge": 1.81, "centre's_neighbours": [{"atoms": "Si2–C5", "group": "CH₂(C), which leaves", "length_ang": 1.88, "bond_order": 0.75, "charge": -0.72}, {"atoms": "Si2–O1", "group": "OH", "length_ang": 1.673, "bond_order": 0.73, "charge": -0.92, "hydrogen_bonds_accepted": 0, "angle_from_the_leaving_atom": 118}, {"atoms": "Si2–O3", "group": "OH", "length_ang": 1.712, "bond_order": 0.63, "charge": -0.95, "hydrogen_bonds_accepted": 0, "angle_from_the_leaving_atom": 103}, {"atoms": "Si2–O4", "group": "OH", "length_ang": 1.686, "bond_order": 0.67, "charge": -0.87, "hydrogen_bonds_accepted": 1, "angle_from_the_leaving_atom": 118}, {"atoms": "Si2–F8", "group": "F", "length_ang": 2.082, "bond_order": 0.26, "charge": -0.64, "hydrogen_bonds_accepted": 1, "angle_from_the_leaving_atom": 85}], "other_changing_bonds": [{"atoms": "F8–H22", "length_ang": 1.36, "bond_order": 0.24}, {"atoms": "O9–H22", "length_ang": 1.059, "bond_order": 0.59}]}, {"point": "intermediate 1", "what": "an adduct", "molecules": "Si₂C₂H₁₀O₃F⁻ + H₃O⁺ + 2 H₂O", "free_energy_at_25_C_kJ_per_mol": {"ωB97M-V": 68.9, "PBE0-D3(BJ)": 68.3, "r²SCAN-D4": 59.3, "LC-ωPBE-D3(BJ)": 72.4, "ωB97M-V in C-PCM": 71.0}, "energy_without_thermal_terms_by_ωB97M-V_kJ_per_mol": -3.5, "centre": "Si2", "centre's_charge": 1.81, "centre's_neighbours": [{"atoms": "Si2–C5", "group": "CH₂(C), which leaves", "length_ang": 1.888, "bond_order": 0.74, "charge": -0.71}, {"atoms": "Si2–O1", "group": "OH", "length_ang": 1.772, "bond_order": 0.55, "charge": -0.9, "hydrogen_bonds_accepted": 1, "angle_from_the_leaving_atom": 97}, {"atoms": "Si2–O3", "group": "OH", "length_ang": 1.716, "bond_order": 0.65, "charge": -0.85, "hydrogen_bonds_accepted": 1, "angle_from_the_leaving_atom": 122}, {"atoms": "Si2–O4", "group": "OH", "length_ang": 1.707, "bond_order": 0.66, "charge": -0.88, "hydrogen_bonds_accepted": 1, "angle_from_the_leaving_atom": 120}, {"atoms": "Si2–F8", "group": "F", "length_ang": 1.782, "bond_order": 0.45, "charge": -0.68, "hydrogen_bonds_accepted": 0, "angle_from_the_leaving_atom": 90}]}, {"point": "saddle 2", "what": "Between the two ends of its descents, Si2–C5 breaks, H25 moves from O9 to O10 and H26 moves from O10 to C5.", "unstable_mode_per_cm": "1338i", "that_mode_mostly_changes": ["O10–H26", "C5–H26"], "free_energy_at_25_C_kJ_per_mol": {"ωB97M-V": 163.0, "PBE0-D3(BJ)": 162.9, "r²SCAN-D4": 148.7, "LC-ωPBE-D3(BJ)": 166.9, "ωB97M-V in C-PCM": 168.2}, "energy_without_thermal_terms_by_ωB97M-V_kJ_per_mol": 104.5, "centre": "Si2", "centre's_charge": 1.87, "centre's_neighbours": [{"atoms": "Si2–C5", "group": "CH₂(C), which leaves", "length_ang": 2.146, "bond_order": 0.4, "charge": -0.72}, {"atoms": "Si2–O1", "group": "OH", "length_ang": 1.674, "bond_order": 0.7, "charge": -0.92, "hydrogen_bonds_accepted": 0, "angle_from_the_leaving_atom": 87}, {"atoms": "Si2–O3", "group": "OH", "length_ang": 1.671, "bond_order": 0.71, "charge": -0.92, "hydrogen_bonds_accepted": 0, "angle_from_the_leaving_atom": 92}, {"atoms": "Si2–O4", "group": "OH", "length_ang": 1.684, "bond_order": 0.68, "charge": -0.88, "hydrogen_bonds_accepted": 1, "angle_from_the_leaving_atom": 87}, {"atoms": "Si2–F8", "group": "F", "length_ang": 1.73, "bond_order": 0.5, "charge": -0.65, "hydrogen_bonds_accepted": 0, "angle_from_the_leaving_atom": 177}], "other_changing_bonds": [{"atoms": "C5–H26", "length_ang": 1.407, "bond_order": 0.37}, {"atoms": "O10–H26", "length_ang": 1.247, "bond_order": 0.4}]}, {"point": "the products' complex", "molecules": "SiH₃O₃F + SiC₂H₈ + 3 H₂O", "free_energy_at_25_C_kJ_per_mol": {"ωB97M-V": -99.3, "PBE0-D3(BJ)": -92.7, "r²SCAN-D4": -101.6, "LC-ωPBE-D3(BJ)": -91.1, "ωB97M-V in C-PCM": -95.1}, "energy_without_thermal_terms_by_ωB97M-V_kJ_per_mol": -151.7, "centre": "Si2", "centre's_charge": 1.99, "centre's_neighbours": [{"atoms": "Si2–C5", "group": "CH₃(C), which leaves", "length_ang": 4.093, "bond_order": 0, "charge": -0.47}, {"atoms": "Si2–O1", "group": "OH", "length_ang": 1.617, "bond_order": 0.79, "charge": -0.94, "hydrogen_bonds_accepted": 0}, {"atoms": "Si2–O3", "group": "OH", "length_ang": 1.622, "bond_order": 0.78, "charge": -0.94, "hydrogen_bonds_accepted": 0}, {"atoms": "Si2–O4", "group": "OH", "length_ang": 1.619, "bond_order": 0.79, "charge": -0.95, "hydrogen_bonds_accepted": 0}, {"atoms": "Si2–F8", "group": "F", "length_ang": 1.62, "bond_order": 0.6, "charge": -0.6, "hydrogen_bonds_accepted": 0}], "imaginary_modes_counted_as_real_per_cm": ["34i"]}], "barrier": {"at_25_C_kJ_per_mol": {"ωB97M-V": 163.0, "PBE0-D3(BJ)": 162.9, "r²SCAN-D4": 148.7, "LC-ωPBE-D3(BJ)": 166.9, "ωB97M-V in C-PCM": 168.2}, "range_over_the_methods_kJ_per_mol": 19.5, "that_range_as_percent_of_ωB97M-V's_barrier": 12, "by_ωB97M-V_it_runs": "from the separate reactants to saddle 2", "its_parts_by_ωB97M-V_kJ_per_mol": {"energy_in_a_vacuum": 95.7, "the_continuum": 8.8, "zero_point_energy": 4.1, "thermal_enthalpy": -2.2, "minus_T_times_entropy": 56.5}, "the_same_rise_by_the_structures'_B3LYP-D4_kJ_per_mol": 184.0}, "rates": [{"celsius": 25, "barrier_by_ωB97M-V_kJ_per_mol": 163.0, "log10_of_the_rate_per_second_with_1_mol_per_L_of_etchant": {"ωB97M-V": -15.8, "PBE0-D3(BJ)": -15.8, "r²SCAN-D4": -13.3, "LC-ωPBE-D3(BJ)": -16.4, "ωB97M-V in C-PCM": -16.7}, "log10_of_the_dilute_rate_constant_from_the_separate_reactants_by_ωB97M-V_L_per_mol_s": -15.8}, {"celsius": 80, "barrier_by_ωB97M-V_kJ_per_mol": 173.7, "log10_of_the_rate_per_second_with_1_mol_per_L_of_etchant": {"ωB97M-V": -12.8, "PBE0-D3(BJ)": -12.8, "r²SCAN-D4": -10.7, "LC-ωPBE-D3(BJ)": -13.4, "ωB97M-V in C-PCM": -13.6}}], "another_path": {"mechanism": "associative: the centre takes a new group, and the bond breaks afterwards", "points": ["the reactants' complex", {"point": "saddle 3", "what": "Between the two ends of its descents, Si2–F8 forms, H22 moves from F8 to O9, H23 moves from O9 to O11 and H27 moves from O11 to O3.", "unstable_mode_per_cm": "437i", "that_mode_mostly_changes": ["O11–H23", "O9–H23"], "free_energy_at_25_C_kJ_per_mol": {"ωB97M-V": 77.3, "PBE0-D3(BJ)": 77.8, "r²SCAN-D4": 68.1, "LC-ωPBE-D3(BJ)": 79.0, "ωB97M-V in C-PCM": 87.3}, "energy_without_thermal_terms_by_ωB97M-V_kJ_per_mol": 14.9, "centre": "Si2", "centre's_charge": 1.8, "centre's_neighbours": [{"atoms": "Si2–C5", "group": "CH₂(C), which leaves", "length_ang": 1.886, "bond_order": 0.74, "charge": -0.73}, {"atoms": "Si2–O1", "group": "OH", "length_ang": 1.75, "bond_order": 0.57, "charge": -0.91, "hydrogen_bonds_accepted": 1, "angle_from_the_leaving_atom": 100}, {"atoms": "Si2–O3", "group": "OH", "length_ang": 1.698, "bond_order": 0.66, "charge": -0.86, "hydrogen_bonds_accepted": 1, "angle_from_the_leaving_atom": 116}, {"atoms": "Si2–O4", "group": "OH", "length_ang": 1.686, "bond_order": 0.72, "charge": -0.92, "hydrogen_bonds_accepted": 0, "angle_from_the_leaving_atom": 120}, {"atoms": "Si2–F8", "group": "F", "length_ang": 1.891, "bond_order": 0.36, "charge": -0.63, "hydrogen_bonds_accepted": 1, "angle_from_the_leaving_atom": 88}], "other_changing_bonds": [{"atoms": "O3–H27", "length_ang": 1.593, "bond_order": 0.15}, {"atoms": "F8–H22", "length_ang": 1.495, "bond_order": 0.16}, {"atoms": "O9–H23", "length_ang": 1.171, "bond_order": 0.46}, {"atoms": "O11–H23", "length_ang": 1.25, "bond_order": 0.38}], "other_imaginary_modes_counted_as_real_per_cm": ["46i"]}, {"point": "intermediate 2", "what": "an adduct", "molecules": "Si₂C₂H₁₁O₃F + 3 H₂O", "free_energy_at_25_C_kJ_per_mol": {"ωB97M-V": 24.2, "PBE0-D3(BJ)": 30.6, "r²SCAN-D4": 25.5, "LC-ωPBE-D3(BJ)": 28.9, "ωB97M-V in C-PCM": 25.8}, "energy_without_thermal_terms_by_ωB97M-V_kJ_per_mol": -38.5, "centre": "Si2", "centre's_charge": 1.83, "centre's_neighbours": [{"atoms": "Si2–C5", "group": "CH₂(C), which leaves", "length_ang": 1.875, "bond_order": 0.75, "charge": -0.73}, {"atoms": "Si2–O1", "group": "OH", "length_ang": 1.672, "bond_order": 0.73, "charge": -0.91, "hydrogen_bonds_accepted": 0, "angle_from_the_leaving_atom": 122}, {"atoms": "Si2–O3", "group": "OH₂", "length_ang": 1.946, "bond_order": 0.37, "charge": -0.72, "hydrogen_bonds_accepted": 0, "angle_from_the_leaving_atom": 90}, {"atoms": "Si2–O4", "group": "OH", "length_ang": 1.688, "bond_order": 0.68, "charge": -0.88, "hydrogen_bonds_accepted": 1, "angle_from_the_leaving_atom": 119}, {"atoms": "Si2–F8", "group": "F", "length_ang": 1.722, "bond_order": 0.5, "charge": -0.65, "hydrogen_bonds_accepted": 0, "angle_from_the_leaving_atom": 95}], "imaginary_modes_counted_as_real_per_cm": ["46i"]}, {"point": "saddle 4", "what": "Between the two ends of its descents, Si2–C5 breaks, H24 moves from O11 to O9, H25 moves from O9 to O10, H26 moves from O10 to C5 and H28 moves from O4 to O11.", "unstable_mode_per_cm": "1319i", "that_mode_mostly_changes": ["O10–H26", "C5–H26"], "free_energy_at_25_C_kJ_per_mol": {"ωB97M-V": 169.1, "PBE0-D3(BJ)": 165.1, "r²SCAN-D4": 150.1, "LC-ωPBE-D3(BJ)": 169.7, "ωB97M-V in C-PCM": 174.3}, "energy_without_thermal_terms_by_ωB97M-V_kJ_per_mol": 109.5, "centre": "Si2", "centre's_charge": 1.87, "centre's_neighbours": [{"atoms": "Si2–C5", "group": "CH₃(C), which leaves", "length_ang": 2.082, "bond_order": 0.42, "charge": -0.7}, {"atoms": "Si2–O1", "group": "OH", "length_ang": 1.67, "bond_order": 0.72, "charge": -0.91, "hydrogen_bonds_accepted": 0, "angle_from_the_leaving_atom": 125}, {"atoms": "Si2–O3", "group": "OH", "length_ang": 1.678, "bond_order": 0.72, "charge": -0.92, "hydrogen_bonds_accepted": 0, "angle_from_the_leaving_atom": 114}, {"atoms": "Si2–O4", "group": "OH", "length_ang": 1.72, "bond_order": 0.59, "charge": -0.89, "hydrogen_bonds_accepted": 1, "angle_from_the_leaving_atom": 90}, {"atoms": "Si2–F8", "group": "F", "length_ang": 1.725, "bond_order": 0.49, "charge": -0.65, "hydrogen_bonds_accepted": 0, "angle_from_the_leaving_atom": 84}], "other_changing_bonds": [{"atoms": "C5–H26", "length_ang": 1.372, "bond_order": 0.41}, {"atoms": "O9–H25", "length_ang": 1.57, "bond_order": 0.17}, {"atoms": "O10–H25", "length_ang": 1.02, "bond_order": 0.67}, {"atoms": "O10–H26", "length_ang": 1.277, "bond_order": 0.37}]}, "the products' complex"], "barrier_at_25_C_kJ_per_mol": {"ωB97M-V": 169.1, "PBE0-D3(BJ)": 165.1, "r²SCAN-D4": 150.1, "LC-ωPBE-D3(BJ)": 169.7, "ωB97M-V in C-PCM": 174.3}}, "a_third_path": {"mechanism": "dissociative: the bond breaks before the new group binds", "points": ["the reactants' complex", {"point": "saddle 5", "what": "Between the two ends of its descents, Si2–C5 breaks, H13 moves from O3 to F8 and H22 moves from F8 to C5.", "unstable_mode_per_cm": "456i", "that_mode_mostly_changes": ["F8–H22", "C5–H22"], "free_energy_at_25_C_kJ_per_mol": {"ωB97M-V": 181.0, "PBE0-D3(BJ)": 172.6, "r²SCAN-D4": 160.8, "LC-ωPBE-D3(BJ)": 179.5, "ωB97M-V in C-PCM": 183.3}, "energy_without_thermal_terms_by_ωB97M-V_kJ_per_mol": 127.3, "centre": "Si2", "centre's_charge": 1.92, "centre's_neighbours": [{"atoms": "Si2–C5", "group": "CH₃(C), which leaves", "length_ang": 2.068, "bond_order": 0.37, "charge": -0.69}, {"atoms": "Si2–O1", "group": "OH", "length_ang": 1.598, "bond_order": 0.86, "charge": -0.92, "hydrogen_bonds_accepted": 0, "angle_from_the_leaving_atom": 104}, {"atoms": "Si2–O3", "group": "OH", "length_ang": 1.632, "bond_order": 0.77, "charge": -0.89, "hydrogen_bonds_accepted": 1, "angle_from_the_leaving_atom": 106}, {"atoms": "Si2–O4", "group": "OH", "length_ang": 1.604, "bond_order": 0.85, "charge": -0.91, "hydrogen_bonds_accepted": 0, "angle_from_the_leaving_atom": 107}], "other_changing_bonds": [{"atoms": "C5–H22", "length_ang": 1.229, "bond_order": 0.58}, {"atoms": "F8–H13", "length_ang": 1.8, "bond_order": 0.07}, {"atoms": "F8–H22", "length_ang": 1.444, "bond_order": 0.18}]}, {"point": "intermediate 3", "what": "an intermediate with the bond broken and nothing in its place", "molecules": "SiH₂O₃ + SiC₂H₈ + HF + 3 H₂O", "free_energy_at_25_C_kJ_per_mol": {"ωB97M-V": 109.7, "PBE0-D3(BJ)": 100.1, "r²SCAN-D4": 88.7, "LC-ωPBE-D3(BJ)": 114.3, "ωB97M-V in C-PCM": 108.8}, "energy_without_thermal_terms_by_ωB97M-V_kJ_per_mol": 53.7, "centre": "Si2", "centre's_charge": 1.88, "centre's_neighbours": [{"atoms": "Si2–C5", "group": "CH₃(C), which leaves", "length_ang": 4.244, "bond_order": 0, "charge": -0.47}, {"atoms": "Si2–O1", "group": "O", "length_ang": 1.565, "bond_order": 1.01, "charge": -1.0, "hydrogen_bonds_accepted": 2, "angle_from_the_leaving_atom": 65}, {"atoms": "Si2–O3", "group": "OH", "length_ang": 1.596, "bond_order": 0.86, "charge": -0.92, "hydrogen_bonds_accepted": 0, "angle_from_the_leaving_atom": 92}, {"atoms": "Si2–O4", "group": "OH", "length_ang": 1.603, "bond_order": 0.85, "charge": -0.91, "hydrogen_bonds_accepted": 0, "angle_from_the_leaving_atom": 140}], "imaginary_modes_counted_as_real_per_cm": ["11i"]}, {"point": "saddle 6", "what": "Between the two ends of its descents, Si2–F8 forms, H22 moves from F8 to O10 and H25 moves from O10 to O1.", "unstable_mode_per_cm": "155i", "that_mode_mostly_changes": ["Si2–F8"], "free_energy_at_25_C_kJ_per_mol": {"ωB97M-V": 132.0, "PBE0-D3(BJ)": 131.3, "r²SCAN-D4": 115.2, "LC-ωPBE-D3(BJ)": 140.4, "ωB97M-V in C-PCM": 135.9}, "energy_without_thermal_terms_by_ωB97M-V_kJ_per_mol": 78.9, "centre": "Si2", "centre's_charge": 1.85, "centre's_neighbours": [{"atoms": "Si2–C5", "group": "CH₃(C), which leaves", "length_ang": 4.322, "bond_order": 0, "charge": -0.47}, {"atoms": "Si2–O1", "group": "O", "length_ang": 1.545, "bond_order": 1.16, "charge": -1.07, "hydrogen_bonds_accepted": 1, "angle_from_the_leaving_atom": 93}, {"atoms": "Si2–O3", "group": "OH", "length_ang": 1.595, "bond_order": 0.85, "charge": -0.92, "hydrogen_bonds_accepted": 0, "angle_from_the_leaving_atom": 56}, {"atoms": "Si2–O4", "group": "OH", "length_ang": 1.617, "bond_order": 0.8, "charge": -0.89, "hydrogen_bonds_accepted": 0, "angle_from_the_leaving_atom": 129}, {"atoms": "Si2–F8", "group": "FH", "length_ang": 2.643, "bond_order": 0.09, "charge": -0.55, "hydrogen_bonds_accepted": 1, "angle_from_the_leaving_atom": 132}], "other_changing_bonds": [{"atoms": "F8–H22", "length_ang": 1.065, "bond_order": 0.49}, {"atoms": "O10–H22", "length_ang": 1.316, "bond_order": 0.33}]}, "the products' complex"], "barrier_at_25_C_kJ_per_mol": {"ωB97M-V": 181.0, "PBE0-D3(BJ)": 172.6, "r²SCAN-D4": 160.8, "LC-ωPBE-D3(BJ)": 179.5, "ωB97M-V in C-PCM": 183.3}}, "net_reaction": {"about": "That bond's reaction with the neutral reagent, between separate molecules in the continuum with no explicit water, each at 1 mol/L but for water, which is pure. Against eight measured equilibria, ωB97M-V's net reactions are 28 kJ/mol (109%) too favourable for the four in which HF replaces a borate's OH, and 6 (47%) off on average for the rest. Against the NBS tables (Wagman et al., J. Phys. Chem. Ref. Data 11, Suppl. 2, 1982), ωB97M-V in SMD hydrates a lone HF 14 kJ/mol (43%) too weakly, and a water 4 kJ/mol (16%) too strongly, which by itself makes the side with HF too high.", "smiles": "F + O[Si](O)(O)CC[SiH3] >> CC[SiH3] + O[Si](O)(O)F", "free_energy_at_25_C_kJ_per_mol": {"ωB97M-V": -142.5, "PBE0-D3(BJ)": -135.5, "r²SCAN-D4": -149.1, "LC-ωPBE-D3(BJ)": -135.8, "CCSD(T)": -144.1, "ωB97M-V in C-PCM": -146.5}, "energy_without_thermal_terms_by_ωB97M-V_kJ_per_mol": -135.1}, "other_saddles_or_held_points": {"about": "These are the structures' own B3LYP-D4 energies, with no thermal terms, above the reactants' complex. None is on the paths above.", "list": [{"between": ["the reactants' complex", "an adduct"], "is_a_saddle": true, "energy_kJ_per_mol": 60.3, "changing_bonds_ang": ["Si–O 2.23"]}]}, "starts_in_the_search": 7876, "series": ["Si(OH)₃ bound to a bridging C, in which what changes is the group that leaves", "Si(OH)₃–CH₂CH₂SiH₃ with each etchant"], "structures_ang": {"the separate cluster": ["O -1.854 1.642 1.897", "Si -0.856 1.400 0.607", "O 0.334 2.491 0.941", "O -1.606 1.749 -0.821", "C -0.248 -0.343 0.462", "C 0.759 -0.572 -0.691", "Si 1.381 -2.340 -0.791", "H -2.669 1.120 1.948", "H 1.064 2.581 0.310", "H -1.974 2.636 -0.953", "H -1.127 -1.002 0.342", "H 0.203 -0.617 1.432", "H 1.636 0.091 -0.582", "H 0.302 -0.316 -1.662", "H 0.245 -3.281 -0.992", "H 2.072 -2.723 0.470", "H 2.336 -2.516 -1.918"], "the reactants' complex": ["O 0.268 -1.432 -0.311", "Si -0.219 0.150 -0.481", "O -1.796 0.266 -0.859", "O -0.024 0.784 1.040", "C 0.791 1.045 -1.748", "C 2.297 1.129 -1.407", "Si 3.302 2.055 -2.693", "F -3.569 -1.297 0.225", "O -1.843 0.685 3.102", "O -2.718 -1.703 2.374", "O -0.392 -2.885 1.940", "H 0.327 -1.987 -1.104", "H -2.475 -0.333 -0.446", "H 0.866 0.802 1.423", "H 0.640 0.541 -2.720", "H 0.361 2.056 -1.866", "H 2.450 1.629 -0.435", "H 2.730 0.119 -1.301", "H 3.189 1.393 -4.021", "H 4.741 2.108 -2.319", "H 2.806 3.451 -2.836", "H -3.164 -1.515 1.295", "H -2.504 1.387 2.997", "H -1.204 0.815 2.362", "H -1.858 -2.209 2.247", "H -2.442 -0.800 2.718", "H -0.452 -3.825 1.711", "H -0.106 -2.431 1.113"], "saddle 1": ["O 0.686 -1.428 3.026", "Si 0.488 -0.316 1.792", "O 1.568 0.843 2.441", "O -0.831 0.735 1.838", "C 1.247 -0.706 0.116", "C 2.129 0.375 -0.546", "Si 1.214 1.885 -1.179", "F -0.984 -1.680 1.237", "O -2.345 -1.277 -0.718", "O -0.949 -1.386 -2.926", "O -2.643 1.197 -0.114", "H 0.140 -2.218 2.902", "H 2.458 0.518 2.634", "H -0.586 1.594 2.216", "H 0.453 -1.011 -0.580", "H 1.849 -1.619 0.280", "H 2.648 -0.052 -1.424", "H 2.925 0.718 0.136", "H 2.148 2.791 -1.902", "H 0.570 2.669 -0.094", "H 0.145 1.478 -2.135", "H -1.733 -1.502 0.117", "H -1.784 -1.341 -1.559", "H -2.570 -0.288 -0.581", "H -0.191 -1.988 -2.845", "H -0.551 -0.510 -3.064", "H -3.497 1.417 0.290", "H -2.005 1.103 0.641"], "intermediate 1": ["O -0.180 0.581 1.173", "Si 0.029 0.149 -0.532", "O -0.251 1.802 -0.896", "O -1.322 -0.890 -0.442", "C 1.768 -0.567 -0.372", "C 1.798 -2.110 -0.504", "Si 3.525 -2.831 -0.408", "F 0.058 -0.142 -2.290", "O -2.431 2.745 0.084", "O -1.451 2.521 2.416", "O -3.654 0.489 -0.059", "H -0.058 -0.172 1.767", "H -0.200 1.971 -1.849", "H -2.850 -0.089 -0.141", "H 2.213 -0.271 0.592", "H 2.401 -0.118 -1.157", "H 1.348 -2.430 -1.460", "H 1.188 -2.581 0.287", "H 4.168 -2.494 0.892", "H 3.514 -4.315 -0.541", "H 4.386 -2.281 -1.491", "H -1.476 -1.358 -1.277", "H -2.135 2.804 1.072", "H -1.562 2.447 -0.379", "H -0.832 3.222 2.675", "H -0.889 1.784 2.024", "H -3.027 1.906 0.039", "H -4.078 0.229 0.774"], "saddle 2": ["O 1.480 -0.712 -2.336", "Si 1.765 -0.559 -0.693", "O 2.431 0.890 -0.194", "O 1.266 -1.794 0.337", "C -0.223 0.236 -0.545", "C -0.409 1.628 -1.175", "Si -2.107 1.895 -1.922", "F 3.329 -1.286 -0.828", "O -1.413 -0.524 3.089", "O 0.572 0.682 1.917", "O -1.112 -2.620 1.403", "H 2.261 -1.015 -2.824", "H 3.400 0.884 -0.193", "H 1.939 -2.476 0.486", "H -0.455 -0.562 -1.267", "H -1.036 0.038 0.179", "H -0.239 2.414 -0.418", "H 0.342 1.806 -1.962", "H -2.245 3.255 -2.514", "H -2.371 0.897 -2.995", "H -3.167 1.734 -0.889", "H 0.506 1.648 1.994", "H -1.384 -1.343 2.525", "H -1.231 -0.824 3.993", "H -0.199 0.284 2.446", "H 0.361 0.382 0.726", "H -0.280 -2.324 0.957", "H -1.782 -2.636 0.703"], "the products' complex": ["O -1.490 2.737 -1.334", "Si -0.794 1.463 -2.046", "O 0.704 1.214 -1.479", "O -1.746 0.154 -1.993", "C -0.679 -0.822 1.347", "C 0.323 0.142 2.000", "Si 1.927 -0.664 2.536", "F -0.662 1.931 -3.591", "O -0.630 -2.255 -2.215", "O 1.855 -1.243 -1.536", "O -2.079 2.632 1.278", "H -1.309 2.297 1.765", "H 0.307 -2.030 -2.013", "H -1.356 -0.759 -2.107", "H -0.256 -1.289 0.444", "H -1.599 -0.298 1.045", "H 0.577 0.960 1.304", "H -0.123 0.620 2.891", "H 2.613 -1.302 1.376", "H 2.862 0.331 3.126", "H 1.683 -1.730 3.546", "H 2.212 -1.499 -0.669", "H -0.967 -1.633 2.036", "H -0.620 -2.603 -3.120", "H 2.595 -1.337 -2.157", "H -1.707 2.689 -0.364", "H 1.129 0.321 -1.509", "H -2.772 1.973 1.440"], "saddle 3": ["O -1.071 0.172 1.973", "Si 0.516 0.252 1.239", "O 0.371 -1.327 0.629", "O 1.225 0.578 2.734", "C 0.251 1.650 0.002", "C -1.184 2.014 -0.431", "Si -2.056 0.736 -1.492", "F 2.299 0.150 0.618", "O 2.893 -0.412 -1.747", "O -2.118 -2.261 1.739", "O 1.007 -1.911 -1.826", "H -1.219 0.802 2.690", "H -0.441 -1.797 0.907", "H 2.184 0.691 2.678", "H 0.731 2.537 0.457", "H 0.859 1.432 -0.891", "H -1.172 2.943 -1.030", "H -1.826 2.226 0.441", "H -2.392 -0.509 -0.756", "H -3.325 1.293 -2.039", "H -1.197 0.346 -2.647", "H 2.753 -0.125 -0.780", "H 2.008 -1.165 -1.889", "H 3.739 -0.890 -1.790", "H -1.942 -2.788 2.533", "H -1.892 -1.329 1.992", "H 0.680 -1.725 -0.883", "H 0.320 -1.581 -2.430"], "intermediate 2": ["O -0.125 3.026 0.396", "Si 0.352 1.427 0.504", "O -1.373 1.070 -0.322", "O -0.213 0.508 1.803", "C 1.223 0.561 -0.912", "C 1.773 -0.832 -0.520", "Si 2.649 -1.705 -1.928", "F 1.804 1.822 1.341", "O -1.373 -1.968 1.544", "O -3.503 1.638 1.189", "O -1.799 -1.437 -1.083", "H 0.509 3.638 0.797", "H -2.166 1.299 0.240", "H 0.408 0.484 2.546", "H 2.056 1.211 -1.229", "H 0.557 0.471 -1.785", "H 2.474 -0.751 0.329", "H 0.957 -1.490 -0.175", "H 3.167 -3.037 -1.509", "H 3.798 -0.898 -2.422", "H 1.717 -1.914 -3.071", "H -1.633 -1.800 -0.176", "H -0.931 -1.094 1.682", "H -0.698 -2.629 1.758", "H -3.305 1.453 2.121", "H -3.735 2.580 1.170", "H -1.520 0.137 -0.660", "H -1.070 -1.771 -1.628"], "saddle 4": ["O -0.428 -0.940 -2.492", "Si 0.438 -1.467 -1.165", "O 0.861 -3.080 -0.979", "O -1.030 -1.673 -0.293", "C 1.170 -0.233 0.343", "C 0.358 0.355 1.510", "Si 1.299 0.412 3.133", "F 1.944 -1.132 -1.938", "O -1.913 2.246 -1.354", "O 0.597 1.612 -1.410", "O -3.021 0.104 -0.176", "H 0.127 -0.620 -3.217", "H 1.732 -3.302 -1.338", "H -0.963 -2.177 0.529", "H 2.148 0.267 0.223", "H 1.513 -1.252 0.621", "H 0.037 1.382 1.268", "H -0.566 -0.220 1.672", "H 1.712 -0.958 3.545", "H 0.459 0.993 4.214", "H 2.529 1.238 3.003", "H 1.105 2.329 -0.996", "H -2.094 3.017 -0.796", "H -2.373 1.480 -0.910", "H -0.383 1.894 -1.372", "H 0.784 0.564 -0.704", "H -3.749 -0.265 -0.698", "H -2.293 -0.576 -0.225"], "saddle 5": ["O -1.479 -0.689 1.429", "Si -0.713 -1.202 0.123", "O -1.373 -0.568 -1.229", "O -0.536 -2.795 0.195", "C 1.176 -0.375 0.289", "C 1.082 1.159 0.300", "Si 2.183 1.995 1.576", "F 0.931 -1.247 -2.215", "O 0.706 -3.817 -1.891", "O -2.465 1.718 1.576", "O -2.507 2.006 -1.131", "H -1.847 0.250 1.508", "H -0.768 -0.694 -1.998", "H -0.074 -3.288 -0.550", "H 1.055 -0.847 1.285", "H 2.210 -0.728 0.096", "H 0.051 1.499 0.490", "H 1.347 1.542 -0.699", "H 3.609 1.653 1.337", "H 2.018 3.468 1.499", "H 1.816 1.539 2.943", "H 0.998 -0.861 -0.825", "H 1.557 -4.233 -1.686", "H 0.923 -2.887 -2.169", "H -1.821 2.342 1.947", "H -2.530 1.950 0.614", "H -3.390 2.008 -1.530", "H -2.157 1.102 -1.285"], "intermediate 3": ["O 1.526 0.378 -0.214", "Si 0.960 -0.931 -0.859", "O -0.008 -0.875 -2.127", "O 1.799 -2.296 -0.831", "C -1.825 1.223 1.511", "C -2.395 0.216 0.500", "Si -1.698 -1.497 0.653", "F 3.337 0.401 1.328", "O 0.384 2.756 -0.946", "O -1.000 1.406 -2.857", "O 3.726 -2.305 0.969", "H 3.726 -1.363 1.248", "H -0.430 0.002 -2.425", "H 2.534 -2.378 -0.144", "H -2.035 0.917 2.548", "H -2.269 2.219 1.359", "H -2.235 0.556 -0.537", "H -3.489 0.114 0.621", "H -2.162 -2.481 -0.345", "H -1.682 -2.052 2.024", "H -0.171 -1.392 0.396", "H 2.532 0.415 0.653", "H -0.734 1.324 1.407", "H -0.589 2.011 -2.184", "H -1.955 1.451 -2.696", "H -0.178 3.054 -0.214", "H 3.506 -2.807 1.770", "H 0.824 1.936 -0.610"], "saddle 6": ["O 1.424 0.473 -0.798", "Si -0.022 0.532 -1.340", "O -1.297 -0.250 -0.786", "O -0.445 1.239 -2.731", "C -1.686 1.069 2.612", "C -0.247 1.502 2.293", "Si -0.114 2.784 0.945", "F 0.581 -1.649 -2.706", "O -0.969 -2.012 1.087", "O 2.838 -1.221 -2.137", "O 0.225 -3.625 -0.749", "H 0.284 -2.998 -1.498", "H 3.358 -0.811 -2.848", "H 0.215 1.778 -3.197", "H -2.293 1.918 2.965", "H -1.701 0.299 3.400", "H 0.235 1.932 3.190", "H 0.371 0.635 2.003", "H -0.551 2.185 -0.378", "H -1.059 3.913 1.137", "H 1.257 3.293 0.724", "H 1.628 -1.529 -2.556", "H -2.188 0.647 1.728", "H -0.315 -1.715 1.739", "H 2.506 -0.470 -1.548", "H -0.503 -2.683 0.525", "H -0.345 -4.343 -1.065", "H -1.185 -0.893 -0.010"]}, "run_times": ["search by a learned potential (OrbMol-v2) plus a model of solvation (28 atoms): 796 s on 32 vCPUs (Intel Xeon).", "convergence of saddles, with the descents to their ends, by B3LYP-D4 in C-PCM water, in PySCF, 9 runs (28 atoms): 70 to 766 s each on 8 vCPUs (AMD EPYC, Intel Xeon).", "relaxation of the lowest candidates by B3LYP-D4 in C-PCM water, in PySCF, 5 runs (28 atoms): 365 to 534 s each on 8 vCPUs (AMD EPYC, Intel Xeon).", "vibrations by B3LYP-D4 in C-PCM water, in PySCF, 12 runs (17 to 28 atoms): 148 to 1,186 s each on 16 vCPUs (AMD EPYC).", "def2-TZVPD single points in PySCF, in four functionals in SMD water, and in ωB97M-V also in C-PCM and a vacuum, 16 runs (2 to 28 atoms): 11 to 1,291 s each on 4 vCPUs (AMD EPYC, Intel Xeon).", "search by a learned potential (OrbMol-v2) plus a model of solvation, 3 runs (11 to 17 atoms): 21 to 238 s each on 16 vCPUs (AMD EPYC).", "relaxation of the lowest candidates by B3LYP-D4 in C-PCM water, in PySCF, 5 runs (2 to 17 atoms): 12 to 257 s each on 4 vCPUs (AMD EPYC).", "vibrations by B3LYP-D4 in C-PCM water, in PySCF, 4 runs (2 to 11 atoms): 7 to 139 s each on 4 vCPUs (AMD EPYC).", "search by a learned potential (OrbMol-v2) plus a model of solvation, 2 runs (2 to 8 atoms): 11 to 142 s each on 4 vCPUs (AMD EPYC)."]}